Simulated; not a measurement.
{"formula": "SrTiO3", "space_group": "P4mm", "property": "point defect", "of": {"defect": "interstitial Ti"}, "method": {"name": "HSE06 supercell at one k-point, with the atoms held where r²SCAN left them after a search in PBEsol, and corrected for its size", "program": "VASP 6.6.1, with our DFT code for the band gap and the permittivities, and pydefect 0.10.1 for the correction", "known_error": "This sort of defect wasn't checked systematically, but donors' levels deeper than 0.1 eV were 0.3 eV from measured ones on average, and anion vacancies' 0.5 eV."}, "notes": ["VASP then ran HSE06 on four of the defect's structures and on the perfect cell, with the atoms held. Those are the states that were stable in r²SCAN or might become so, with any other spin that lay lowest in PBEsol but that neither of the two could hold, and the hybrid hasn't tested any other charge. The valence-band top is the perfect cell's highest level, moved by r²SCAN's step from its k-point to the true top, and the gap of 3.4 eV is HSE06's by our DFT code.", "Where Ti has a partly filled d or f shell, its levels are less sure, since its structures and spins come from semilocal functionals, and a hybrid too can misplace such a shell.", "Each charge's spin was chosen at a k-point that splits degenerate levels, and in PBEsol unless another came close there, so a higher one may be the true one. Only its likeliest places were calculated, so a lower one may have been missed. Only the nearest neighbours are listed, so longer bonds may be left out.", "In such a compound of Ti, HSE06's gap may be too wide as well as too narrow, and the levels' depths err with it.", "The remaining notes are on the crystal's structure and ground state.", "The gap in r²SCAN is typically 20 to 30% too narrow, by our tests."], "caution": "Some of these results are doubtful; see the notes after them.", "values": {"host_band_gap_eV": 3.36, "stable_charges": null, "transition_levels": [{"charges": "+4/+3", "above_valence_band_eV": 2.41, "below_conduction_band_eV": 0.95}, {"charges": "+3/+2", "above_valence_band_eV": null, "below_conduction_band_eV": null}, {"charges": "+2/+1", "above_valence_band_eV": null, "below_conduction_band_eV": null}, {"charges": "+1/0", "above_valence_band_eV": null, "below_conduction_band_eV": null}]}, "structure": {"cell": {"a": 3.904, "c": 3.922}, "sites": [["Sr", "1a", 0, 0, 0], ["Ti", "1b", 0.5, 0.5, 0.4965], ["O", "1b", 0.5, 0.5, 0.0161], ["O", "2c", 0.5, 0, 0.516]], "relaxed_in": "r²SCAN", "starting_structure": "a calculated one from the Open Quantum Materials Database"}, "ground_state": {"method": "r²SCAN", "program": "our DFT code", "energy_above_hull_meV_per_atom": 0, "magnetic_order": "none"}, "notes_on_the_results": {"notes": ["By its imaginary polar vibration the perfect crystal would distort at 0 K, and these numbers are for the undistorted form.", "Charges from +4 to +2 were calculated, in a supercell of 60 atoms whose images lie 9.6 Å apart. There, at one mean-value k-point, away from Γ, VASP relaxed eight defect structures with PBEsol, and then, with r²SCAN, the best at each charge that the defect held. A relaxation stops, often at its first step in the second functional, once it is predicted to gain under 4 meV more in the first or 8 meV in the second, and that gain is counted. One that runs out of steps may have up to 50 meV left. The size correction (after Kumagai and Oba) uses a static permittivity taken as 109 to over 200 by axis. In our DFT code's perturbation theory with r²SCAN a polar vibration is imaginary, at 51i cm⁻¹, so the crystal has no static permittivity of its own, and that vibration is taken as real and very soft.", "As the Fermi level rises through the gap, the defect's charge seems to go from +4 to +3, then +2, then +1, then 0. (+4/+3) lies 2.41 eV above the valence-band top and 0.95 eV below the conduction-band bottom. (+3/+2) isn't settled: at a charge of +2, a further electron may well be held like the one before it, but this method can't show by how much. (+2/+1) isn't settled: at a charge of +2, a further electron may well be held like the one before it, but this method can't show by how much. (+1/0) isn't settled: at a charge of +1, a further electron may well be held like the one before it, but this method can't show by how much. It isn't known whether the defect can turn negative.", "Counting from the valence-band top, the study from r²SCAN's energies, in the same gap, has (+4/+3) at 2.55 eV; (+3/+2) not settled; (+2/+1) not settled; (+1/0) not settled. That study's energy at a charge of +3 isn't plain r²SCAN's, whose self-interaction tends to spread a carrier. The trapped electron's energy is taken from its orbital, as calculated in the same structure without that carrier. Not all of that study's levels are settled.", "At a charge of +4, it has 5 O at 1.81 to 2.02 Å, and one O atom has moved 0.9 Å towards it. At a charge of +3, with one unpaired electron and 83% of the atoms' spin on one Ti, it has 5 O at 1.88 to 2.13 Å, and one Sr atom has moved 0.8 Å away from it.", "With self-interaction taken out, the study in r²SCAN traps an electron 0.81 eV from the conduction-band bottom, at a charge of +3. Methods can differ by half an eV or more on such a carrier, even on one structure.", "These further numbers aren't settled. By HSE06's own states, at +4, +3 and +2, (+3/+2) lies 0.30 eV inside the conduction band."]}, "run_times": {"this_property": ["Our DFT code, r²SCAN single point, 2 runs (5 atoms): 5 s (128 k-points) and 13 s (588 k-points) on 4 vCPUs.", "Our DFT code, HSE06 single point with band energies (5 atoms, 128 k-points, bands at 2 k-points): 11 s on 16 vCPUs (AMD EPYC).", "Our DFT code, r²SCAN single point with band energies (5 atoms, 384 k-points, bands at 4 k-points): 6 s on 4 vCPUs (AMD EPYC).", "Our DFT code, r²SCAN DFPT Γ-point phonons, permittivity and Born charges with their ground state (5 atoms, 250 k-points, further k-points of its own for the field's response): 21 s on 4 vCPUs (AMD EPYC).", "pydefect, finite-size charge corrections, 21 runs: 2 to 5 s each on 4 vCPUs (AMD EPYC), summing to 62 s.", "Its runs, timed or not, include those on the perfect crystal, and the semilocal search for the defect's structures."]}}